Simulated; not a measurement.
{"formula": "Bi8Rh8O27", "space_group": "R3m", "property": "band gap", "method": {"name": "HSE06, without phonons or spin–orbit coupling, but for the values that name the coupling", "program": "dft", "known_error": "In our tests HSE06 closed several narrow gaps, of up to 0.3 eV, and an optical one of 0.75 eV. A zero can also be false where the real crystal has a lower symmetry."}, "notes": ["The calculation keeps the crystal's symmetry, so it could miss a gap that needs orbitals or charges to order, or atoms to pair."], "values": {"band_gap_eV": 0.0, "band_gap_with_spin_orbit_eV": 0.0}, "structure": {"cell": {"a": 7.223, "c": 35.349}, "sites": [["Bi", "3a", 0, 0, 0], ["Bi", "3a", 0, 0, 0.4952], ["Bi", "9b", 0.1627, 0.8373, 0.0774], ["Bi", "9b", 0.167, 0.833, 0.5805], ["Rh", "3a", 0, 0, 0.246], ["Rh", "3a", 0, 0, 0.7468], ["Rh", "9b", 0.1661, 0.8339, 0.3291], ["Rh", "9b", 0.1653, 0.8347, 0.8292], ["O", "3a", 0, 0, 0.4263], ["O", "3a", 0, 0, 0.5575], ["O", "3a", 0, 0, 0.941], ["O", "9b", 0.1365, 0.8635, 0.7743], ["O", "9b", 0.1395, 0.8605, 0.1474], ["O", "9b", 0.1394, 0.8606, 0.2739], ["O", "9b", 0.1401, 0.8599, 0.6497], ["O", "9b", 0.1913, 0.8087, 0.3856], ["O", "9b", 0.1955, 0.8045, 0.009], ["O", "9b", 0.1956, 0.8044, 0.5099], ["O", "9b", 0.1957, 0.8043, 0.8847]], "relaxed_in": "r²SCAN", "starting_structure": "a calculated one from the Materials Project"}, "ground_state": {"method": "r²SCAN", "program": "dft", "energy_above_hull_meV_per_atom": 5, "band_gap_eV": 0.0, "band_gap_with_spin_orbit_eV": 0.0, "magnetic_order": "none"}, "notes_on_the_results": {"notes": ["When HSE06 is made self-consistent with spin–orbit coupling, there is still no gap."]}, "run_times": {"this_property": ["HSE06 single point with band energies (43 atoms, 32 k-points, bands at 2 k-points): 2.8 min on 32 vCPUs (AMD EPYC).", "HSE06 single point (43 atoms, 32 k-points): 71 s on 16 vCPUs (AMD EPYC).", "r²SCAN+SOC single point with band energies (43 atoms, 64 k-points, with a search for the band edges over many further k-points): 67 s on 16 vCPUs (AMD EPYC).", "HSE06+SOC single point with band energies (43 atoms, 32 k-points, bands at 1 k-point): 31 min on 8 vCPUs (AMD EPYC).", "Together these used 6.2 vCPU-hours."]}}